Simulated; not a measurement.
{"formula": "Nb3Br8", "space_group": "R-3m", "property": "formation and cohesive energy", "units": {"formation energy": "eV per atom", "cohesive energy": "eV per atom"}, "notes": ["The measured volume is a single paper's, mostly at room temperature, and other papers' can differ from it by 1 or 2%.", "These energies are for 0 K, without zero-point motion, and without spin–orbit coupling unless their method names it.", "The starting structure is a measured one from the Crystallography Open Database, with 22 atoms in the primitive cell.", "Each ground state has the lowest of a few collinear magnetic orders, which needn't be the real crystal's.", "A method without structure_from relaxed the crystal itself. Its time sums all of its runs on this crystal, with any search of magnetic orders. A method with structure_from starts from that ground state, whose runs its time leaves out, and so does one with relaxed_again_from, which then relaxes the crystal by its own method. Runs on elements and free atoms, which many crystals share, are mostly left out too. Machines differ, so like runs' times can differ severalfold. K-points are counted before symmetry."], "caution": "Some of these results are doubtful; see the notes after them.", "calculated": {"the local density approximation": [{"method": "LDA", "program": "our DFT code", "notes": ["Its PAW files were made for PBE, and in tests two programs' LDA formation energies typically differed by 0.01 eV per atom, and by 0.02 in oxides."], "values": {"formation energy": -0.996}, "volume_above_measured_percent": -6.2, "magnetic_order": "none", "vCPU_hours": 0.62, "longest_run": "Our DFT code, LDA single point (22 atoms, 49 k-points, spin-polarised, light settings): 25 s on 4 vCPUs (AMD EPYC)"}], "GGAs": [{"method": "BLYP", "program": "our DFT code", "caution": "Some of these results are doubtful; see the notes after them.", "values": {"formation energy": -0.968}, "volume_above_measured_percent": 99.5, "magnetic_order": "antiferromagnetic, undecided", "vCPU_hours": 1.9, "longest_run": "Our DFT code, BLYP relaxation (22 atoms, 32 k-points, 28 steps): 2.4 min on 4 vCPUs (AMD EPYC)"}, {"method": "PBE", "program": "our DFT code", "values": {"formation energy": -0.949}, "volume_above_measured_percent": 14.5, "magnetic_order": "antiferromagnetic", "vCPU_hours": 1.6, "longest_run": "Our DFT code, PBE single point with band energies (22 atoms, 81 k-points, bands at 48 k-points, spin-polarised): 78 s on 16 vCPUs (Intel Xeon)"}, {"method": "PBEsol", "program": "our DFT code", "values": {"formation energy": -0.976}, "volume_above_measured_percent": 0.0, "magnetic_order": "none", "vCPU_hours": 0.59, "longest_run": "Our DFT code, PBEsol single point (22 atoms, 32 k-points, spin-polarised, light settings): 31 s on 4 vCPUs (AMD EPYC)"}, {"method": "revPBE", "program": "our DFT code", "caution": "Some of these results are doubtful; see the notes after them.", "values": {"formation energy": -0.908}, "volume_above_measured_percent": 42.5, "magnetic_order": "antiferromagnetic, undecided", "vCPU_hours": 1.4, "longest_run": "Our DFT code, revPBE single point with band energies (22 atoms, 50 k-points, bands at 42 k-points, spin-polarised): 52 s on 16 vCPUs (AMD EPYC)"}, {"method": "RPBE", "program": "our DFT code", "caution": "Some of these results are doubtful; see the notes after them.", "values": {"formation energy": -0.897}, "volume_above_measured_percent": 32.8, "magnetic_order": "antiferromagnetic, undecided", "vCPU_hours": 1.4, "longest_run": "Our DFT code, RPBE single point with band energies (22 atoms, 50 k-points, bands at 28 k-points, spin-polarised): 27 s on 16 vCPUs (AMD EPYC)"}], "GGAs with dispersion forces": [{"method": "BEEF-vdW", "program": "VASP 6.6.1", "values": {"formation energy": -0.92}, "volume_above_measured_percent": 10.3, "magnetic_order": "antiferromagnetic"}, {"method": "optB86b-vdW", "program": "VASP 6.6.1", "values": {"formation energy": -0.971}, "volume_above_measured_percent": -0.5, "magnetic_order": "none"}, {"method": "rev-vdW-DF2", "program": "VASP 6.6.1", "values": {"formation energy": -0.97}, "volume_above_measured_percent": -0.3, "magnetic_order": "none"}, {"method": "vdW-DF-cx", "program": "VASP 6.6.1", "values": {"formation energy": -0.97}, "volume_above_measured_percent": -1.7, "magnetic_order": "none"}, {"method": "vdW-DF2", "program": "VASP 6.6.1", "values": {"formation energy": -0.966}, "volume_above_measured_percent": 11.8, "magnetic_order": "antiferromagnetic"}, {"method": "vdW-DF3-opt2", "program": "VASP 6.6.1", "values": {"formation energy": -0.974}, "volume_above_measured_percent": -1.5, "magnetic_order": "none"}], "meta-GGAs": [{"method": "LAK", "program": "VASP 6.6.1", "values": {"formation energy": -1.125}, "volume_above_measured_percent": 7.2, "magnetic_order": "antiferromagnetic"}, {"method": "MS2", "program": "VASP 6.6.1", "values": {"formation energy": -0.992}, "volume_above_measured_percent": 6.8, "magnetic_order": "antiferromagnetic"}, {"method": "r²SCAN", "program": "our DFT code", "values": {"formation energy": -1.127, "cohesive energy": 3.85}, "volume_above_measured_percent": 5.9, "magnetic_order": "antiferromagnetic", "vCPU_hours": 2.0, "longest_run": "Our DFT code, r²SCAN single point with band energies (22 atoms, 81 k-points, bands at 48 k-points, spin-polarised): 2.0 min on 16 vCPUs (Intel Xeon)"}, {"method": "r²SCAN+D3", "program": "our DFT code", "values": {"formation energy": -1.107}, "volume_above_measured_percent": 0.8, "magnetic_order": "antiferromagnetic", "vCPU_hours": 1.8, "longest_run": "Our DFT code, r²SCAN+D3 single point with band energies (22 atoms, 81 k-points, bands at 39 k-points, spin-polarised): 56 s on 16 vCPUs (AMD EPYC)"}, {"method": "r²SCAN+D4", "program": "our DFT code", "values": {"formation energy": -1.13}, "volume_above_measured_percent": 2.5, "magnetic_order": "antiferromagnetic", "vCPU_hours": 2.0, "longest_run": "Our DFT code, r²SCAN+D4 single point with band energies (22 atoms, 81 k-points, bands at 48 k-points, spin-polarised): 2.0 min on 16 vCPUs (Intel Xeon)"}, {"method": "r²SCAN+rVV10", "program": "our DFT code", "values": {"formation energy": -1.123, "cohesive energy": 4.05}, "volume_above_measured_percent": 0.5, "magnetic_order": "antiferromagnetic", "vCPU_hours": 1.9, "longest_run": "Our DFT code, r²SCAN+rVV10 single point with band energies (22 atoms, 81 k-points, bands at 28 k-points, spin-polarised): 53 s on 16 vCPUs (AMD EPYC)"}, {"method": "SCAN", "program": "VASP 6.6.1", "values": {"formation energy": -1.091}, "volume_above_measured_percent": 4.6, "magnetic_order": "antiferromagnetic"}], "hybrid functionals": [{"method": "B3LYP", "program": "our DFT code", "caution": "Some of these results are doubtful; see the notes after them.", "values": {"formation energy": -1.118}, "volume_above_measured_percent": 72.1, "magnetic_order": "antiferromagnetic, undecided", "vCPU_hours": 15, "longest_run": "Our DFT code, B3LYP relaxation (22 atoms, 16 k-points, spin-polarised, 18 steps): 10 min on 16 vCPUs (AMD EPYC)"}, {"method": "HSE06", "program": "our DFT code", "values": {"formation energy": -1.108}, "volume_above_measured_percent": 12.8, "magnetic_order": "antiferromagnetic", "vCPU_hours": 7.4, "longest_run": "Our DFT code, HSE06 relaxation (22 atoms, 16 k-points, spin-polarised, 8 steps): 4.4 min on 16 vCPUs (AMD EPYC)"}, {"method": "HSE06+D3", "program": "our DFT code", "values": {"formation energy": -1.043}, "volume_above_measured_percent": -4.5, "magnetic_order": "antiferromagnetic", "vCPU_hours": 9.6, "longest_run": "Our DFT code, HSE06+D3 single point (22 atoms, 25 k-points, spin-polarised): 9.4 min on 16 vCPUs (AMD EPYC)"}, {"method": "HSEsol", "program": "our DFT code", "values": {"formation energy": -1.137}, "volume_above_measured_percent": 2.3, "magnetic_order": "antiferromagnetic", "vCPU_hours": 14, "longest_run": "Our DFT code, HSEsol relaxation (22 atoms, 16 k-points, spin-polarised, 6 steps): 16 min on 16 vCPUs (AMD EPYC)"}, {"method": "PBE0", "program": "our DFT code", "values": {"formation energy": -1.124}, "volume_above_measured_percent": 13.1, "magnetic_order": "antiferromagnetic", "vCPU_hours": 9.7, "longest_run": "Our DFT code, PBE0 single point (22 atoms, 16 k-points, spin-polarised): 6.5 min on 16 vCPUs (Intel Xeon)"}, {"method": "r²SCAN0", "program": "our DFT code", "values": {"formation energy": -1.231}, "volume_above_measured_percent": 5.2, "magnetic_order": "antiferromagnetic", "vCPU_hours": 7.7, "longest_run": "Our DFT code, r²SCAN0 single point, with its SCF unconverged (22 atoms, 16 k-points, spin-polarised): 3.1 min on 16 vCPUs (Intel Xeon)"}, {"method": "r²SCANh", "program": "our DFT code", "values": {"formation energy": -1.172}, "volume_above_measured_percent": 5.7, "magnetic_order": "antiferromagnetic", "vCPU_hours": 9.3, "longest_run": "Our DFT code, r²SCANh single point, with its SCF unconverged (22 atoms, 16 k-points, spin-polarised): 11 min on 16 vCPUs (Intel Xeon)"}]}, "without_a_value": [{"methods": ["r²SCAN-L in VASP"], "why": "It gave no result. The electrons settled in another state when the bands were calculated."}, {"methods": ["OFR2 in VASP"], "why": "It gave no result. The electrons did not reach self-consistency."}], "notes_on_the_results": {"notes_on_several_methods": [{"methods": ["AM05", "BLYP", "revPBE", "RPBE", "revTPSS", "B3LYP"], "note": "Its relaxation moved far from the starting structure, so its bonding may differ from the real crystal's."}, {"methods": ["AM05", "BLYP", "revPBE", "RPBE", "B3LYP"], "note": "Its layers, chains or molecules are all but unbound in this functional, so its volume probably depends on where the relaxation stopped."}]}}